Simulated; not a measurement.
{"formula": "LiLaSn2", "space_group": "Cmcm", "property": "electric field gradients and quadrupole couplings", "method": {"name": "r²SCAN", "program": "dft", "known_error": "In our tests on 74 crystals, 83 quadrupole couplings of various elements lay typically 10% from the measured ones, and within 25% four times in five, though small ones can be far off."}, "notes": ["The gradients are for atoms at rest. Vzz is the tensor's principal value of largest size. A coupling is the size of eQVzz/h, for the isotope's tabulated quadrupole moment Q (Stone, IAEA, INDC(NDS)-0833, 2021). A site's number counts its element's sites in the structure's order.", "Spin–orbit coupling is left out, which can move the gradients at and beside Sn. In our tests it moved some heavy elements' by next to nothing, and Bi's in Bi₂Se₃ by over half."], "caution": "Some of these results are doubtful; see the notes after them.", "values": {"sites": {"Li": {"Vzz_1e21_V_per_m2": 0.03}, "La": {"Vzz_1e21_V_per_m2": -3.07, "asymmetry": 0.1, "Vzz_axis": "along c", "isotope": "139La", "quadrupole_coupling_size_MHz": 15.3, "highest_NQR_line_MHz": 3.27}, "Sn1": {"Vzz_1e21_V_per_m2": -11.1, "asymmetry": 0.94}, "Sn2": {"Vzz_1e21_V_per_m2": -23.2, "asymmetry": 0.11}}}, "structure": {"cell": {"a": 4.615, "b": 19.304, "c": 4.542}, "sites": [["Li", "4c", 0, 0.1758, 0.25], ["La", "4c", 0, 0.3935, 0.25], ["Sn", "4c", 0, 0.0435, 0.25], ["Sn", "4c", 0, 0.7495, 0.25]], "relaxed_in": "r²SCAN", "starting_structure": "a calculated one from the Materials Project"}, "ground_state": {"method": "r²SCAN", "program": "dft", "energy_above_hull_meV_per_atom": 0, "magnetic_order": "none"}, "notes_on_the_results": {"notes": ["At Li, Sn1 and Sn2, a coarser mesh of k-points may change the gradient by up to a quarter, or by 0.04 × 10²¹ V/m² where it is small.", "At Li the asymmetry comes out as 0.04, and 7Li's coupling and highest NQR line as 0.031 and 0.015 MHz. Only Vzz is given as a value, and it shows only that the gradient is near zero, since in a metal so small a one may be mostly the k-mesh's noise.", "Where the asymmetry is near 1, Vzz's sign and axis say little."]}, "run_times": {"this_property": ["r²SCAN single point with electric field gradients, 2 runs (8 atoms): 10 s (896 k-points) and 19 s (1,872 k-points) on 16 vCPUs (AMD EPYC)."]}}